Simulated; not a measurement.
{"step": "MoH2Cp2* → MoHCp2* + H*", "covered_by": "O*, 20 in the cell, or 11.4 a nm²", "abbreviations": {"Cp": "cyclopentadienyl, C5H5"}, "face": "Mo(110)", "about": "Part of a network of reactions for the thermal atomic layer deposition of Mo on itself. The slab was cut from the crystal at rev-vdW-DF2's lattice (a = 3.149 Å), and is 6.7 Å thick, with its lowest 50% of atoms held. In rev-vdW-DF2's tests of this slab with Cl, CO and an adatom, a finer k-mesh than the energies' moved an energy of adsorption by up to 0.03 eV (1.5%), a wider cell (where the site was the same) by 0.02 eV (0.8%), and more held layers by 0.02 eV (0.9%), where the percentages are of those energies' mean size. ", "method": "Plane-wave PAW DFT in our DFT code. rev-vdW-DF2 made the structures and vibrations, from starts that learned potentials proposed, and r²SCAN+rVV10, optB88-vdW and RPBE are single points on those structures. optB88-vdW is close kin to rev-vdW-DF2, so their agreement shows little. RPBE has no dispersion, so it binds large fragments too weakly, to the slab and to each other. A star marks what is adsorbed. Energies are electronic, with no zero-point energy unless they say so. PET-MAD ran with D3 dispersion. The slab is Mo100, with its lowest 50 atoms held, in a cell of 1.75 nm² by 25 Å, with a dipole correction. Its k-mesh is 2×2 shifted for structures and 3×3 for energies, which are extrapolated from a Gaussian smearing of 0.2 eV. Each energy had a search for lower electronic states. rev-vdW-DF2's also tested for a magnet, and the other methods have spin only where it found one. In a bond or a structure the slab's atoms are marked (s) and the layer's (l), and z is from the slab's highest atom under the layer alone. Atoms count as bonded within 1.22 times the sum of their covalent radii plus 0.1 Å, and hollows of different stacking aren't told apart. Wavenumbers are with the slab held still, so by the reduced mass the stretch of a bond to one of its atoms is too low, by up to about half where that atom is much the lighter. The layer is held still too, so the stretch of a heavy atom's bond to one of its light atoms can be several times too low. The layer's copies are spectators, and whatever the equation names is added to them. Every structure has that same count, which stay whole on the slab but are arranged anew, and its energy is taken against the layer alone, as its own search arranged it, which needn't be the lowest way. What is added can squeeze the spectators into the rest of a small cell, which can cost more than on a wide face at this coverage. Only a metal atom that is added, bare or in a complex, may bond to spectators, and not if one of its ligands is their like. Any other bond to one counts as another species, and so as another step. Whether such a layer would form, or last at a process's temperature, isn't tested here. Each reactant and product is at its lowest found, in a cell of its own with the whole layer. But MoH2Cp2* was sought by landing the free molecule, so a lower form may lie behind a barrier. A path may pass through such a form, and the values still count from the given one.", "the_layer_alone_in_rev-vdW-DF2": {"copies_by_their_bonds": {"O to 3 Mo": 16, "O to 4 Mo": 4}}, "search": "The learned potential PET-MAD began 18 scans and 40 guesses with the bonds half made, tried tops in 64 further arrangements of the spectators, and refined the lowest. A further search put DFT's top on the clean face among the spectators. Another search began from a low pose of MoH2Cp2* that DFT had relaxed, and DFT also tried pulling that apart. DFT tried only the lowest few paths, and a lower one may exist. Moves between sites, of the spectators too, are taken to be faster than the step.", "known_errors": ["Against 15 barriers of small molecules on Ru, Rh, Ir and NiAl, derived from measurements (three are those of functionals that match molecular beams, one of them RPBE), the mean absolute error was 0.41 eV (46% of the mean size) in rev-vdW-DF2, 0.50 (55%) in r²SCAN+rVV10, 0.35 (39%) in optB88-vdW and 0.16 (18%) in RPBE. On average rev-vdW-DF2 put the 7 from the gas 0.56 eV (77%) too low, the 5 splittings on the surface 0.29 eV (31%) too low and the 3 recombinations 0.28 eV (22%) too high. In rev-vdW-DF2, 29 differences between them of over 0.2 eV (0.87 on average) were 58% off, and 86% had the right sign. So rev-vdW-DF2 missed our pass mark (0.2 eV and 25%, with differences under 50% off and 85% right in sign). RPBE met it. Trends between faces are barely tested. No measured case had a halogen, a precursor or a large ligand, or was on Mo or a silicide.", "In all 26 whole reactions that were checked against tabulated enthalpies (of metal halides, carbonyls and RuO₄), all four methods put the way from the gaseous precursor to the film too far uphill, by a mean 1.6 to 1.9 eV a molecule (47% to 57% of the mean size). Their spread doesn't show this error, and how it's shared among the steps is unknown.", "That check is of clean faces. Among spectators only two values were checked, water's binding among O on Ru and CO's barrier to burning among O on Rh (with 0.44 of a layer, against the measured 0.5), and the mean absolute error was 0.18 eV (20% of the mean size) in rev-vdW-DF2, 0.33 (37%) in r²SCAN+rVV10, 0.18 (21%) in optB88-vdW and 0.27 (30%) in RPBE. These are too few for a pass.", "A lower arrangement may exist. A fragment that is no step's reactant has seldom had such a start.", "Of 161 random states and tops on covered faces, a search twice as long from another seed found one lower by over 0.1 eV for 29 (18%), by 1.12 eV at most, and only a higher one for 25. It found one for 1 of the 2 that had none.", "In 14 random cases with no spin in the narrower cells, VASP's r²SCAN+rVV10 gave the saddles' heights over their two ends within 0.008 eV of this program's on average (1.0% of their mean size), and 0.04 eV at worst."], "outcome": "On the lowest proposed path DFT couldn't converge this step's saddle, so the barrier is only an estimate, which may be too high or too low. The top is no stationary point: DFT relaxed it with its reacting coordinates held where PET-MAD's path was highest, and with springs on any other bond within the adsorbate that was about to part. ", "top_above_the_reactants_eV": {"clean": {"rev-vdW-DF2": 0.12, "r²SCAN+rVV10": 0.15, "optB88-vdW": 0.13, "RPBE": 0.16}}, "top_above_the_free_molecule_eV": {"clean": {"rev-vdW-DF2": -4.5, "r²SCAN+rVV10": -4.88, "optB88-vdW": -4.28, "RPBE": -2.19}}, "entrance": "PET-MAD pressed the molecule through the layer onto the slab and lifted it off in several ways, and DFT relaxed only the highest point of the lowest one or two, with the height of its centre held and springs that keep its bonds from stretching far, which can raise it. A point whose layer then moved by over 0.8 Å is passed over, so the easiest way in may be lower. It lay 3.9 Å from the slab, and at -0.93 eV against the free molecule in rev-vdW-DF2. So no clear barrier over the gas was seen, but the potential may hide one further in.", "in_rev-vdW-DF2": {"apart": {"MoH2Cp2*": "Mo to 4 Mo; C to 1 Mo (×4); C to 2 Mo; H to 1 Mo; H to 2 Mo; Mo to a spectator's O", "H*": "H to 3 Mo"}, "at_the_top": {"bonds_to_the_slab_Å": {"Mo1–Mo(s)": [2.72, 2.81, 2.94, 3.11], "C12–Mo(s)": [2.38, 2.63], "C14–Mo(s)": [2.18], "C16–Mo(s)": [2.36, 2.5], "C18–Mo(s)": [2.38, 2.68], "C20–Mo(s)": [2.3], "H22–Mo(s)": [1.93, 2.02], "H23–Mo(s)": [1.8, 1.89]}, "own_bonds_Å": {"Mo1–C2": 2.35, "Mo1–C4": 2.35, "C2–C4": 1.42, "Mo1–C6": 2.37, "C4–C6": 1.42, "Mo1–C8": 2.38, "C6–C8": 1.44, "Mo1–C10": 2.37, "C2–C10": 1.43, "C8–C10": 1.42, "Mo1–C14": 2.56, "C12–C14": 1.48, "C14–C16": 1.51, "C16–C18": 1.46, "C12–C20": 1.45, "C18–C20": 1.46, "Mo1–H22": 1.79}, "bader_charge_e": -0.46, "bader_charges_e": {"Mo1": 1.14, "C2": -0.12, "C4": -0.1, "C6": -0.14, "C8": -0.14, "C10": -0.1, "C12": -0.22, "C14": -0.34, "C16": -0.26, "C18": -0.22, "C20": -0.17}, "work_function_eV": {"the_layer_alone": 6.07, "with_it": 4.85}, "wavenumbers_cm-1": "370i 50 60 94 140 155 160 186 197 213 262 283 294 302 318 383 457 562 568 574 718 744 769 806 811 813 814 818 824 840 843 885 908 913 916 925 960 979 989 1006 1015 1043 1051 1059 1109 1124 1209 1243 1247 1252 1253 1265 1301 1308 1350 1358 1408 1426 1633 2995 3051 3066 3076 3125 3128 3132 3140 3145 3150", "to_the_nearest_spectators_Å": ["Mo1–O(l) 2.08", "H3–O(l) 2.22", "H21–O(l) 2.23"]}}, "notes": ["In RPBE the reactant lies above the free molecule at this structure, so barriers and rates from that state mean little there."], "doubts": ["Some of these results are doubtful; see the notes after them."], "notes_on_the_results": {"doubts": ["MoH2Cp2* has a ring that lies on the surface, and holds its Mo by only one carbon, so it's well on the way to splitting.", "MoH2Cp2* on the clean face has a ring that lies on the slab, and holds its Mo by only one carbon, so it's well on the way to splitting.", "In rev-vdW-DF2 2 of 5 starts of MoH2Cp2* on the clean face didn't stay as they were. The lowest of those became MoH2(cyclo[CCHCHCHCH])(Cp)* + H*, 0.69 eV below the given state, which may be short-lived.", "On PET-MAD 19 of 64 starts of MoH2Cp2* on the clean face broke up, so it may split as it lands. Its state is only the lowest that stayed whole.", "Another path has a saddle in rev-vdW-DF2, at +1.19 eV from this top."]}, "run_times": ["a search for a fragment's layers with the learned potential PET-MAD (137 atoms): 3,365 s on 16 vCPUs (AMD EPYC).", "anneals by molecular dynamics, and relaxations with a learned potential, and not DFT (120 atoms): 127 s on one shared H100.", "relaxations with a learned potential, and not DFT (120 atoms): 2 s on one shared H100.", "rev-vdW-DF2 relaxation of a slab in our DFT code, 5 runs (120 atoms): 97 to 181 s each on 16 vCPUs (AMD EPYC).", "rev-vdW-DF2 single point on a slab in our DFT code, with a search for lower electronic states, 3 runs (120 atoms): 42 to 709 s each on 16 vCPUs (AMD EPYC).", "a search for a fragment's poses with the learned potential PET-MAD (123 atoms): 732 s on 16 vCPUs (AMD EPYC).", "a search for a step's saddles with the learned potential PET-MAD, 4 runs (123 to 143 atoms): 1,104 to 3,378 s each on 16 vCPUs (AMD EPYC, Intel Xeon).", "a search for a fragment's poses among spectators with the learned potential PET-MAD (143 atoms): 1,060 s on 16 vCPUs (AMD EPYC).", "rev-vdW-DF2 search for a saddle and its ends in our DFT code, with the learned potential PET-MAD choosing the steps, 4 runs (143 atoms): 1,330 to 6,489 s each on 16 vCPUs (AMD EPYC, Intel Xeon).", "r²SCAN+rVV10 single point on a slab in our DFT code, with a search for lower electronic states, 2 runs (120 to 143 atoms): 326 to 389 s each on 16 vCPUs (AMD EPYC).", "optB88-vdW single point on a slab in our DFT code, with a search for lower electronic states, 2 runs (120 to 143 atoms): 104 to 198 s each on 16 vCPUs (AMD EPYC, Intel Xeon).", "RPBE single point on a slab in our DFT code, with a search for lower electronic states, 2 runs (120 to 143 atoms): 114 to 230 s each on 16 vCPUs (AMD EPYC, Intel Xeon).", "a run of our DFT code that needed more memory (143 atoms): 385 s on 16 vCPUs (AMD EPYC).", "rev-vdW-DF2 single point on a slab in our DFT code, with a search for lower electronic states (143 atoms): 383 s on 32 vCPUs (AMD EPYC).", "rev-vdW-DF2 force constants of an adsorbate by finite differences in our DFT code, 4 runs (143 atoms): 1,496 to 2,370 s each on 16 vCPUs (AMD EPYC, Intel Xeon)."]}